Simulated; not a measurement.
{"material": "amorphous Al₅₀Y₂₈Sc₁₃La₉ oxide", "nominal_atomic_percent": {"Al": 20.0, "La": 3.6, "O": 60.0, "Sc": 5.2, "Y": 11.2}, "how_its_cells_were_made": "The learned potential PET-MAD-S 1.6 cooled 6 melts of about 100 atoms (starting temperature 3300 to 3900 K) at 73 to 85 K/ps, with its pressure corrected to DFT's, to 45% of their starting temperature, and then to 300 K in a few ps. VASP, in r²SCAN+rVV10 without spin, then relaxed each glass's atoms and volume at 0 K. Springs kept the hot anions from pairing. So fast a quench leaves more disorder than a real glass has, and the composition may really crystallise or unmix.", "cell": "Number 1 of 6. One cell's values scatter about the glass's.", "atoms_in_the_cell": {"Al": 20, "La": 4, "O": 60, "Sc": 5, "Y": 11}, "structure": {"method": "A learned potential's quench, last relaxed in r²SCAN+rVV10 by our DFT code.", "cubic_cell_side_angstrom": 10.858, "positions_angstrom": {"Al": [[4.34, 8.33, 8.91], [9.3, 2.6, 2.86], [9.64, 3.95, 0.27], [0.31, 3.84, 8.09], [0.88, 7.98, 1.0], [2.61, 10.49, 10.49], [2.62, 10.4, 4.46], [7.33, 2.07, 5.29], [6.93, 7.39, 4.55], [3.46, 2.51, 4.0], [0.22, 0.84, 9.09], [6.97, 9.62, 8.24], [5.84, 1.75, 8.22], [0.36, 8.15, 4.6], [5.25, 3.96, 6.07], [6.72, 3.02, 0.06], [4.24, 6.2, 4.28], [9.47, 0.27, 7.17], [1.15, 5.62, 10.36], [7.02, 6.84, 9.79]], "La": [[4.04, 8.25, 1.48], [2.72, 1.68, 7.33], [0.29, 0.09, 1.91], [6.19, 4.56, 2.51]], "O": [[4.63, 2.18, 2.69], [8.0, 7.07, 5.91], [2.56, 6.23, 4.66], [10.57, 6.59, 4.11], [6.6, 0.65, 4.64], [0.37, 0.66, 6.83], [9.76, 4.03, 9.37], [7.04, 9.05, 4.16], [4.42, 2.65, 8.68], [2.16, 1.26, 4.38], [8.86, 1.42, 5.89], [7.71, 10.05, 9.79], [6.79, 5.33, 8.86], [9.88, 4.05, 6.66], [9.35, 1.27, 8.62], [6.92, 1.56, 0.94], [9.7, 2.36, 1.15], [10.31, 3.84, 3.65], [5.22, 3.83, 0.35], [5.79, 0.11, 7.75], [2.4, 1.06, 0.6], [7.62, 6.35, 3.33], [4.96, 4.61, 4.46], [2.74, 4.87, 10.7], [10.35, 0.0, 10.55], [10.2, 8.68, 1.46], [4.48, 5.24, 7.16], [6.03, 9.21, 1.52], [8.09, 9.95, 6.84], [3.02, 10.14, 6.2], [1.89, 9.39, 0.81], [0.53, 7.31, 10.27], [0.15, 4.89, 0.81], [4.19, 10.07, 3.72], [5.33, 7.27, 5.28], [0.66, 7.77, 6.35], [6.45, 2.59, 6.74], [10.03, 1.19, 3.64], [1.14, 5.31, 8.6], [5.61, 8.51, 7.66], [4.13, 2.59, 5.65], [8.06, 7.25, 0.21], [1.93, 6.91, 1.79], [7.0, 4.81, 6.14], [2.88, 7.81, 8.07], [1.76, 10.7, 8.97], [1.39, 9.34, 3.81], [7.9, 7.77, 8.47], [1.53, 3.63, 6.6], [7.9, 4.2, 0.66], [5.19, 7.07, 9.91], [4.8, 6.45, 2.64], [1.01, 2.41, 8.93], [8.36, 10.55, 2.37], [4.04, 9.59, 10.08], [7.81, 3.08, 3.86], [10.32, 9.5, 8.07], [2.45, 3.59, 3.0], [9.79, 9.15, 4.95], [7.08, 2.32, 9.36]], "Sc": [[8.54, 10.57, 4.35], [6.36, 6.49, 7.1], [8.43, 0.85, 10.52], [9.35, 8.29, 6.75], [1.56, 9.28, 7.45]], "Y": [[7.98, 8.38, 2.04], [2.19, 6.0, 6.8], [8.98, 5.2, 4.84], [0.16, 2.33, 5.3], [9.56, 8.65, 10.03], [5.35, 9.83, 5.66], [1.12, 5.31, 2.96], [4.45, 4.85, 9.39], [8.14, 3.75, 7.96], [3.2, 2.98, 1.04], [5.99, 0.3, 2.48]]}}, "density": {"method": "The volume that VASP's r²SCAN+rVV10 gave after the learned potential's quench.", "known_error": "It was 4% from the measured density (root mean square) in 45 oxide glasses and dense films.", "g_per_cm3": 4.23}, "thermal_conductivity": {"method": "Calculated by the harmonic theory of Allen and Feldman, in r²SCAN+rVV10 without spin, by our plane-wave PAW DFT code. That relaxed the cell's atoms again at its volume, to 0.003 eV/Å, and found its force constants by perturbation theory, at 500 eV and Γ. They were interpolated to 4×4×4 wavevectors, with the long-ranged forces of the Born charges. A mode's diffusivity sums its couplings to the others by the heat flux, and we gave that sum's delta function a Gaussian's standard deviation of 1.2 meV, which is four spacings of the lower half of the modes. The modes have Bose–Einstein statistics, and the structure is frozen at every temperature. Anharmonicity, the long free paths of sound waves, any electrons' heat and a film's interfaces are left out.", "known_error": "It usually reads low, and it failed its check on films. For about 55 bulk oxide glasses at room temperature, it gave a median 0.8 of the measured value, and 0.65 to 1.1 for eight in ten. About a quarter of those were measured as diffusivities, which we multiplied by our own heat capacities. For 19 oxide and nitride films the median was 0.8 too, but that range was 0.5 to 1.6, and it predicted the changes between one laboratory's films no better than assuming none. In–Zn and In–Ga–Zn oxides read 0.45 to 0.75, and no oxide of Hf or Zr could be checked. Other temperatures are nearly unchecked, and the cold values can be much lower still, as Si₃N₄'s was at 100 K.", "at_300_k_w_per_m_k": 0.913, "along_x_y_and_z_at_300_k_w_per_m_k": [0.93, 0.926, 0.884], "by_temperature_w_per_m_k": {"100 K": 0.424, "150 K": 0.611, "200 K": 0.747, "250 K": 0.844, "300 K": 0.913, "400 K": 1.0, "500 K": 1.05, "600 K": 1.08}}, "dielectric_response": {"method": "Perturbation theory in r²SCAN+rVV10 by our DFT code, on a shifted 2×2×2 mesh, with the ions' part from the harmonic modes at Γ. One soft mode can dominate that part in a cell.", "known_error": "These weren't themselves checked against measurements. In 356 oxide cells both constants were a median 2% above those of a method in VASP, whose static constant erred by about 25% against measured oxides. That one was 1.6 to 1.8 times too high for five of nine films with much La or Zr, and only 0.4 to 0.6 of the four highest measured constants, those of Nb₂O₅, SrTa₂O₆, LaLuO₃ and a bismuth borate.", "electronic_dielectric_constant": 3.44, "static_dielectric_constant": 20.6, "mean_born_charges_e": {"Al": 2.7, "La": 4.04, "O": -2.13, "Sc": 3.5, "Y": 3.64}}, "run_times": ["r²SCAN+rVV10 relaxation, perturbation theory with a field and Allen–Feldman sums in our DFT code (100 atoms): 497 s on 16 vCPUs (AMD EPYC)."]}